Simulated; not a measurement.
{"formula": "BaRuP", "space_group": "P4/nmm", "property": "relaxed structure and formation energy", "method": {"name": "r²SCAN+rVV10", "program": "dft", "known_error": "On layered crystals in our tests, it missed measured formation enthalpies by 0.08 eV per atom and volumes by 1.9% on average. Its competing phases and elements may have used one too. Put on one zero, their energies agreed within 0.13 meV per atom in nine of ten, but about one magnetic run in fifty ended in another state."}, "notes": ["A learned potential took the relaxation's first steps, and DFT finished it. No distortion of lower symmetry was looked for, except any that an order of spins or orbitals brings, so the crystal may be unstable against one.", "The hull is built from a list of measured and predicted phases of these elements, in the same method. Most of those were relaxed by a learned potential and then loosely by DFT, which in a few left the potential's cell as it was.", "In our tests the cohesive energies of 22 transition metals missed by 0.4 eV per atom on average, and a compound carries its elements' errors in proportion.", "The states at the Fermi level are averaged over about 0.1 eV.", "The formation energy is relative to bcc Ba, hcp Ru and black P (measured enthalpies usually start from red P or else from white P, which lies higher).", "Our list of phases has no other structure of this formula, so none was compared."], "structure": {"origin_choice": 2, "cell": {"a": 4.042, "c": 9.889}, "sites": [["Ba", "2c", 0.25, 0.25, 0.2871], ["Ru", "2a", 0.75, 0.25, 0], ["P", "2c", 0.25, 0.25, 0.8833]], "relaxed_in": "r²SCAN+rVV10", "before_relaxation": {"source": "a calculated one, made by putting other elements into a structure from the Materials Project or the Crystallography Open Database and relaxing it with the learned potential PET-OMat", "space_group": "P4/nmm", "origin_choice": 2, "cell": {"a": 4.081, "c": 9.437}, "sites": [["Ba", "2c", 0.25, 0.25, 0.3028], ["Ru", "2a", 0.75, 0.25, 0], ["P", "2c", 0.25, 0.25, 0.8768]]}}, "values": {"formation_energy_eV_per_atom": -0.974, "energy_above_hull_meV_per_atom": 0, "cohesive_energy_eV_per_atom": 5.13, "band_gap_eV": 0.0, "states_at_fermi_level_per_eV_per_atom": 0.59, "unenhanced_sommerfeld_coefficient_mJ_per_K2_per_mol_of_atoms": 1.4, "density_g_per_cm3": 5.54, "volume_Å3_per_atom": 26.92, "magnetic_order": "none", "dimensions_of_bonding": 2, "is_polar": false, "nearest_neighbours_Å": {"Ru–P": 2.33, "Ba–P": 3.32}, "neighbours": {"Ba": "4 P at 3.32 Å [BaP₄, all to one side, with angles of 75 and 119°; 1 more P at 3.99 Å]", "Ru": "4 P at 2.33 Å and 4 Ru at 2.86 Å [RuP₄ tetrahedron, angles 104 to 121°]", "P": "4 Ru at 2.33 Å and 4 Ba at 3.32 Å [PRu₄Ba₄ square antiprism]"}, "shortest_distances_of_other_pairs_Å": {"Ba–Ru": 3.48}, "lowest_mixture_of_other_formulas": [{"formula": "Ba3P2", "space_group": "I-42d", "share_of_atoms": 0.417, "formation_energy_eV_per_atom": -1.259, "structure_is_from": "the Materials Project"}, {"formula": "BaRu2P2", "space_group": "I4/mmm", "share_of_atoms": 0.417, "formation_energy_eV_per_atom": -1.077, "structure_is_from": "the Materials Project"}, {"formula": "Ru", "share_of_atoms": 0.167}], "energy_above_that_mixture_meV_per_atom": -1}, "notes_on_the_results": {"notes": ["Through its 4 P, Ba shares edges with 4 Ba and 4 Ru, and corners with 4 Ba (Ba–P–Ba 119°) and 8 Ru. Through its 4 P, Ru shares edges with 4 Ba and 4 Ru, and corners with 8 Ba and 4 Ru (Ru–P–Ru 121°).", "The strongest bonds, judged by their lengths, form layers, and the shortest contact between those is Ba–Ba at 5.09 Å.", "The relaxed crystal is itself among the listed phases, one from OQMD.", "Weak moments appear on a coarse mesh of k-points, but not on the finest."]}, "run_times": {"relaxation_and_ground_state": ["r²SCAN+rVV10 single point, 4 runs (6 atoms): from 7 s (196 k-points, light settings) to 12 s (64 k-points, spin-polarised) on 4 vCPUs (AMD EPYC), summing to 37 s.", "r²SCAN+rVV10 relaxation, 2 runs (6 atoms, spin-polarised, 5 steps): 13 s (256 k-points) and 24 s (576 k-points) on 16 vCPUs (AMD EPYC).", "r²SCAN+rVV10 single point with band energies (6 atoms, 294 k-points, bands at 148 k-points): 8 s on 16 vCPUs (AMD EPYC).", "Together these used 14 vCPU-minutes."]}}